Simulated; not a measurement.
{"what": "The least recoil energy that knocks Cl off a surface, as in sputtering and in the ion step of plasma atomic layer etching", "surface": "Si₀.₅Ge₀.₅(100)-(2×1), with one Cl on each dimer atom", "kick": "It's given to the Cl atom, 50° from the outward normal, towards one azimuth that was drawn at random from those with no atom straight ahead.", "series": "Other records change the material, its ending, the modifier, its coverage, the kicked atoms or the angle.", "method": "Born–Oppenheimer molecular dynamics in plane-wave PAW DFT, with r²SCAN in VASP, a cutoff of 400 eV and no dipole correction. It has a shifted 2×2 mesh, Gaussian smearing of 0.08 eV, whose free energy it follows, and the PAW files Cl, Ge, H and Si.", "search": "The kicked atoms are given one common velocity, and the rest start still, at 0 K. Velocity Verlet moves them on VASP's forces, with no thermostat and a time step that keeps each move under about 0.1 Å. As bonds stretch, the electrons are solved again from spin-polarised starts, and a lower state is taken. A trial near the threshold then goes back to about where that state became the lower. The energy that it still gains is added to the outward motion of the kicked atoms and their ligands. A trial ends once the leading atom has turned back, or has come clear, with whatever it carries, by 2.5 Å more than the covalent radii's sum and at least 4 Å, or by 0.8 Å less once it's over the whole slab and pulled by under 0.2 eV/Å. One that does neither in 1.6 ps or 700 steps, or that nears the slab's next image, counts as not leaving. One that is clear counts as leaving if it has energy to spare. That is its kinetic energy along the normal, less the binding that remains and the numerical drift of the total energy, of which a hot molecule, or one with atoms that weren't kicked, is charged only its rise's share. The binding comes from the slab and the fragment calculated apart, each neutral and as it stands. Kicks are tried until one that takes it off and one that doesn't lie within 6%. That assumes that a stronger kick never does less, which can fail where the atom runs into others or can take them with it. Where that seemed likely, a weaker kick was tried too.", "limits": "This is one site and one direction, and counts only the first flight. What leaves is taken to be neutral, and the electrons stay in their lowest state that was found. Their total spin is free to change, which a real flight may be too quick for, and would then cost more. There are no vibrations, which would spread the threshold, and no spin–orbit coupling, which would lower it for a heavy open-shell atom. It isn't the ion energy at which sputtering begins, since an ion passes on only part of its energy, and that has to be turned outwards.", "check_against_measurements": "Three thresholds in r²SCAN were checked against electron-beam damage. A threshold's largest part is the energy to free an atom, which was checked by 24 elements' cohesive energies, without zero-point or spin–orbit terms. In r²SCAN those are a mean of 0.36 eV (6%) off, and the differences between elements 0.51 eV (25%), of which 94% have the right sign. The three thresholds meet the marks that were set beforehand, and those differences miss theirs, of 20%. Neither check has a surface of this sort, so it's unchecked.", "slab": "Cl₈Ge₂₈H₁₆Si₂₈, over 122 Å². The slab was cut from the bulk crystal, with 7 atomic layers and an H-capped back. The lowest 2 layers and their H are held. The alloy is one random arrangement, with each layer half Ge and every dimer Si–Ge, whereas Ge gathers at a real face. Its lattice is r²SCAN+rVV10's, from our DFT code. Its free atoms were relaxed in r²SCAN in VASP, to a largest force of 0.04 eV/Å.", "threshold_in_r²SCAN": {"eV": 5.08, "between_eV": [5.076, 5.251], "found": "where the spare energy vanishes, by interpolation", "the_Cl_leaves_just_above_it_as": "Cl", "ratio_to_the_frozen_removal_energy": 1.43}, "the_kicked_atoms": {"about": "In r²SCAN, before the kick. Bonds are judged by distance, up to 1.25 times the covalent radii's sum, but none is counted between a compound's cations, and only one for an H on a non-metal. Bader's charges scatter by about 0.1 e between like atoms, and divide a bond between the host's own atoms unreliably.", "kicked_mass_Da": 35.5, "depth_of_the_Cl_under_the_highest_atom_Å": 0.0, "bonds_to_the_rest_Å": {"Cl–Ge": [2.17]}, "Bader_charges_e": {"the_kicked_Cl": -0.51, "mean_of_the_atoms_that_hold_it": {"Ge": 0.4}}, "the_slab's_gap_on_these_k_points_eV": 1.51}, "frozen_removal_energy": {"about": "The energy to take the kicked atoms far away with every atom frozen, theirs and the slab's, as single points on the r²SCAN structure. The slab and the free atoms are each neutral, and each the lowest that a few starting spins led to. The other methods start from r²SCAN's electronic states, and only rVV10 has long-range dispersion. Nothing relaxes, so it's more than a desorption energy.", "eV": {"r²SCAN": 3.55, "r²SCAN+rVV10": 3.67, "PBEsol": 3.8, "RPBE": 3.27, "HSE06": 3.54}, "the_methods": "agree that it costs energy", "spread_eV": 0.53, "spread_%_of_r²SCAN's": 15.0, "moments_in_r²SCAN_μB": {"free Cl": 1, "the slab that is left": 1.0}}, "trials_in_r²SCAN": [{"kick_eV": 5.076, "outcome": "Cl comes clear, but would fall back", "after_fs": 132, "steps_calculated": 46, "highest_rise_Å": 2.27, "kinetic_energy_along_the_normal_eV": 0.26, "binding_that_remains_eV": 0.28, "spare_eV": 0.0, "gained_by_changes_of_spin_state_eV": 0.01, "drift_of_the_total_energy_%_of_the_kick": -0.4}, {"kick_eV": 5.251, "outcome": "Cl leaves", "after_fs": 137, "steps_calculated": 49, "highest_rise_Å": 2.49, "kinetic_energy_along_the_normal_eV": 0.34, "binding_that_remains_eV": 0.24, "spare_eV": 0.13, "gained_by_changes_of_spin_state_eV": 0.01, "drift_of_the_total_energy_%_of_the_kick": -0.5}, {"kick_eV": 5.54, "outcome": "Cl leaves", "after_fs": 133, "steps_calculated": 58, "highest_rise_Å": 2.68, "kinetic_energy_along_the_normal_eV": 0.49, "binding_that_remains_eV": 0.22, "spare_eV": 0.28, "gained_by_changes_of_spin_state_eV": 0.03, "drift_of_the_total_energy_%_of_the_kick": -0.3}, {"kick_eV": 8.207, "outcome": "Cl leaves", "after_fs": 98, "steps_calculated": 58, "highest_rise_Å": 3.17, "kinetic_energy_along_the_normal_eV": 1.69, "binding_that_remains_eV": 0.2, "spare_eV": 1.55, "gained_by_changes_of_spin_state_eV": 0.15, "drift_of_the_total_energy_%_of_the_kick": -0.6}], "the_slowest_flight_that_left": {"about": "In r²SCAN, after the kick of 5.251 eV. The rise, the kinetic energy and the pull are along the normal, for the centre of mass of the kicked atoms with any ligands that hung on them, less any that have broken away. Their moment is that within the PAW spheres, which hold only part of it.", "columns": ["fs", "rise_Å", "kinetic_energy_eV", "the_cell's_potential_energy_eV", "pull_back_eV_per_Å", "moment_μB"], "rows": [[16.89, 0.54, 1.38, 0.82, 2.22, 0.0], [39.75, 1.03, 0.53, 2.59, 0.83, 0.0], [69.73, 1.51, 0.47, 3.34, 0.05, 0.41], [102.16, 2.01, 0.4, 3.6, 0.14, 0.48]], "hardest_pull_eV_per_Å": 2.22, "at_a_rise_of_Å": 0.54, "as_Cl_comes_clear": {"angle_from_the_normal_deg": 53, "kinetic_energy_of_its_sideways_motion_eV": 0.63, "kinetic_energy_of_the_slab_eV": 0.33, "largest_move_of_an_atom_of_the_slab_Å": 1.26}}, "least_energy_of_a_particle_that_could_give_the_kick": {"about": "By the kinematics of one elastic head-on collision, from the r²SCAN threshold. They hold only for one direct hit from behind the atom, as by an electron that has crossed a thin foil, and aren't thresholds for a plasma's ions.", "an_ion_eV": {"He": 13.9, "Ne": 5.5, "Ar": 5.1, "Kr": 6.08, "Xe": 7.59}, "an_electron_keV": 76.4}, "tests_of_the_method": {"The frozen removal energy in r²SCAN on a Γ-centred 3×3 mesh": {"eV": 3.55, "difference_eV": 0.0, "difference_%": 0.0}}, "structure": {"about": "In Å, with atoms counted from 0.", "cell": [[11.067, 0.0, 0.0], [0.0, 11.067, 0.0], [0.0, 0.0, 25.2]], "symbols": ["Si", "Si", "Ge", "Si", "Ge", "Si", "Ge", "Ge", "Ge", "Si", "Ge", "Si", "Si", "Si", "Ge", "Ge", "Si", "Ge", "Ge", "Si", "Ge", "Si", "Si", "Ge", "Si", "Ge", "Si", "Ge", "Si", "Ge", "Ge", "Si", "Ge", "Si", "Si", "Ge", "Si", "Ge", "Ge", "Si", "Ge", "Si", "Si", "Ge", "Ge", "Ge", "Si", "Si", "Si", "Ge", "Si", "Ge", "Si", "Ge", "Si", "Ge", "H", "H", "H", "H", "H", "H", "H", "H", "H", "H", "H", "H", "H", "H", "H", "H", "Cl", "Cl", "Cl", "Cl", "Cl", "Cl", "Cl", "Cl"], "positions": [[8.3, 5.533, 2.954], [0.0, 8.3, 2.954], [8.3, 0.0, 2.954], [0.0, 2.767, 2.954], [2.767, 5.533, 2.954], [5.533, 8.3, 2.954], [2.767, 0.0, 2.954], [5.533, 2.767, 2.954], [9.683, 4.15, 4.337], [1.383, 6.917, 4.337], [9.683, 9.683, 4.337], [1.383, 1.383, 4.337], [4.15, 4.15, 4.337], [6.917, 6.917, 4.337], [4.15, 9.683, 4.337], [6.917, 1.383, 4.337], [0.048, 5.514, 5.697], [2.753, 8.28, 5.735], [0.002, 0.044, 5.757], [2.724, 2.806, 5.667], [5.536, 5.533, 5.717], [8.258, 8.3, 5.681], [5.546, 11.048, 5.709], [8.331, 2.743, 5.78], [1.365, 4.125, 7.12], [4.163, 6.923, 7.209], [1.401, 9.703, 7.06], [4.114, 1.383, 6.987], [6.938, 4.165, 7.062], [9.659, 6.897, 6.987], [6.904, 9.665, 7.156], [9.715, 1.402, 7.216], [2.729, 5.492, 8.589], [5.537, 8.306, 8.631], [2.768, 11.055, 8.376], [5.537, 2.774, 8.367], [8.278, 5.54, 8.375], [11.054, 8.321, 8.365], [8.338, 11.06, 8.613], [0.035, 2.765, 8.564], [4.219, 4.099, 9.932], [6.969, 6.846, 9.847], [4.104, 9.768, 9.846], [6.834, 1.415, 9.926], [9.654, 4.227, 9.862], [1.295, 6.963, 9.918], [9.774, 9.629, 9.896], [1.434, 1.296, 9.824], [6.038, 5.096, 11.123], [8.815, 7.779, 11.086], [5.014, 0.444, 11.127], [7.759, 3.326, 11.128], [10.549, 6.035, 11.148], [2.246, 8.88, 11.09], [0.48, 10.609, 11.078], [3.271, 2.182, 11.109], [7.489, 4.716, 2.039], [9.122, 6.337, 2.039], [0.82, 9.111, 2.042], [10.248, 7.492, 2.04], [7.464, 10.232, 2.009], [9.13, 0.837, 2.006], [10.255, 1.961, 2.027], [0.814, 3.578, 2.035], [3.593, 6.368, 2.0], [1.926, 4.693, 2.019], [6.348, 9.117, 2.04], [4.722, 7.494, 2.027], [1.931, 10.231, 2.012], [3.596, 0.844, 2.008], [6.37, 3.603, 2.013], [4.704, 1.918, 2.013], [5.554, 5.623, 13.038], [8.259, 8.315, 13.113], [5.497, 11.002, 13.046], [8.271, 2.845, 13.179], [11.012, 5.539, 13.074], [2.754, 8.396, 13.142], [11.05, 0.068, 12.993], [2.718, 2.684, 13.144]], "held_atoms": [0, 1, 2, 3, 4, 5, 6, 7, 8, 9, 10, 11, 12, 13, 14, 15, 56, 57, 58, 59, 60, 61, 62, 63, 64, 65, 66, 67, 68, 69, 70, 71], "kicked_atoms": [75], "direction_of_the_kick": [-0.639, 0.422, 0.643], "moves_of_over_0.2_Å_by_the_end_of_the_trial_at_5.251_eV": {"Ge 43": [0.06, 0.13, 0.2], "Ge 44": [-0.18, -0.09, 0.25], "Si 48": [-0.18, 0.24, 0.06], "Ge 51": [-0.15, 0.11, 0.44], "Cl 72": [-0.7, 0.93, -0.5], "Cl 75": [-3.15, 1.61, 2.49]}}, "run_times": ["r²SCAN relaxation in VASP (80 atoms): 343 s on 32 vCPUs (AMD EPYC).", "single point in VASP (r²SCAN), 8 runs (79 to 80 atoms): 155 to 443 s each on 32 vCPUs (AMD EPYC, Intel Xeon).", "single points of a free atom or molecule in VASP, in several spin states (r²SCAN) (1 atoms): 31 s on 16 vCPUs (AMD EPYC).", "a leg of a r²SCAN trajectory in VASP, 8 runs (80 atoms): 1,415 to 5,326 s each on 32 vCPUs (AMD EPYC, Intel Xeon).", "single points in VASP (r²SCAN, r²SCAN+rVV10, PBEsol, RPBE), 2 runs (79 to 80 atoms): 172 to 244 s each on 32 vCPUs (AMD EPYC).", "single points of a free atom or molecule in VASP, in several spin states (r²SCAN, r²SCAN+rVV10, PBEsol, RPBE) (1 atoms): 41 s on 16 vCPUs (AMD EPYC).", "r²SCAN single point in VASP, with Bader's charges by critic2 (80 atoms): 169 s on 32 vCPUs (AMD EPYC).", "single points in VASP (r²SCAN, HSE06), 2 runs (79 to 80 atoms): 999 to 1,816 s each on 32 vCPUs (AMD EPYC).", "single points of a free atom or molecule in VASP, in several spin states (r²SCAN, HSE06) (1 atoms): 42 s on 16 vCPUs (Intel Xeon)."]}